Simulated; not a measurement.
{"formula": "CsNa2NpO5", "space_group": "Immm", "property": "band gap", "method": {"name": "HSE06, without phonons or spin–orbit coupling, but for the values that name the coupling", "program": "dft", "known_error": "In our three tests on gaps that end in an empty f level, HSE06 without spin–orbit coupling lay 0 to 1.1 eV above the measured optical gap."}, "notes": ["The change that spin–orbit coupling makes to the gap is from HSE06 made self-consistent with it.", "Coordinates of k are in the reciprocal axes of the conventional cell."], "values": {"band_gap_eV": 2.96, "gap_type": "indirect", "valence_top_at": "Γ", "conduction_bottom_at": "zone-boundary point k = (0.5, 0, 0.5)", "least_direct_gap_eV": 3.02, "least_direct_gap_at": "Γ", "band_gap_with_spin_orbit_eV": 2.49, "least_direct_gap_with_spin_orbit_eV": 2.65}, "structure": {"cell": {"a": 4.429, "b": 6.319, "c": 10.522}, "sites": [["Cs", "2a", 0, 0, 0], ["Na", "4j", 0.5, 0, 0.2731], ["Np", "2c", 0.5, 0.5, 0], ["O", "2d", 0.5, 0, 0.5], ["O", "8l", 0, 0.2118, 0.3676]], "relaxed_in": "r²SCAN", "starting_structure": "a calculated one from the Alexandria database"}, "ground_state": {"method": "r²SCAN", "program": "dft", "energy_above_hull_meV_per_atom": 30, "band_gap_eV": 1.21, "band_gap_with_spin_orbit_eV": 0.87, "magnetic_order": "none"}, "run_times": {"this_property": ["HSE06 single point with band energies, 2 runs (9 atoms): 19 s (32 k-points, bands at 1 k-point) and 77 s (135 k-points, bands at 8 k-points) on 16 vCPUs.", "HSE06+SOC single point with band energies (9 atoms, 32 k-points, bands at 1 k-point): 60 s on 16 vCPUs (AMD EPYC).", "Together these used 42 vCPU-minutes."]}}